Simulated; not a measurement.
{"formula": "SiO2", "space_group": "Imma", "property": "electronic permittivity and Born charges", "method": {"name": "HSE06 perturbation theory, with the ions held, on the structure from r²SCAN", "program": "dft", "known_error": "In our tests of HSE06 on 19 crystals without moments, the electronic permittivity was typically 2% from the measured one, and at worst 35% too low."}, "notes": ["The indices and the reflectance, at normal incidence, hold well below the gap and above the vibrations, and the polarisability is by Clausius and Mossotti's relation. A single permittivity is a mean over directions, and the single index and the reflectance follow from the mean electronic permittivity. The principal indices are listed lowest first, and the birefringence is their spread.", "Tensors have x along a and y in the plane of a and b, and a Born tensor is that of the atom at its site's listed position, with a row for each direction of the field. An element's sites are numbered in the structure's order.", "The remaining notes are on the crystal's structure and ground state.", "The gap in r²SCAN is typically 20 to 30% too narrow, by our tests."], "caution": "Some of these results are doubtful; see the notes after them.", "structure": {"cell": {"a": 5.249, "b": 13.999, "c": 25.947}, "sites": [["Si", "4e", 0, 0.25, 0.0257], ["Si", "4e", 0, 0.25, 0.5446], ["Si", "8h", 0, 0.0398, 0.0588], ["Si", "8h", 0, 0.0537, 0.6062], ["Si", "8h", 0, 0.1399, 0.716], ["O", "4a", 0, 0, 0], ["O", "4e", 0, 0.25, 0.6963], ["O", "8g", 0.25, 0.6198, 0.25], ["O", "8h", 0, 0.0678, 0.6677], ["O", "8h", 0, 0.155, 0.0605], ["O", "8h", 0, 0.1573, 0.5803], ["O", "8i", 0.2497, 0.25, 0.9903], ["O", "16j", 0.25, 0.0037, 0.0886]], "relaxed_in": "r²SCAN", "starting_structure": "a calculated one from the Materials Project"}, "values": {"electronic_permittivity": 1.8, "refractive_index": 1.34, "principal_refractive_indices": [1.335, 1.338, 1.356], "birefringence": 0.02, "reflectance_below_the_gap": 0.021, "electronic_polarisability_Å3_per_formula_unit": 3.0, "electronic_permittivity_tensor": [[1.84, 0, 0], [0, 1.79, 0], [0, 0, 1.78]], "born_charges_e": [{"site": "Si1", "mean": 3.33, "tensor": [[3.46, 0, 0], [0, 3.96, 0], [0, 0, 2.57]]}, {"site": "Si2", "mean": 3.2, "tensor": [[3.53, 0, 0], [0, 3.26, 0], [0, 0, 2.82]]}, {"site": "Si3", "mean": 3.3, "tensor": [[3.48, 0, 0], [0, 3.48, -0.47], [0, -0.48, 2.94]]}, {"site": "Si4", "mean": 3.38, "tensor": [[3.47, 0, 0], [0, 3.18, 0.53], [0, 0.41, 3.49]]}, {"site": "Si5", "mean": 3.23, "tensor": [[3.46, 0, 0], [0, 2.63, 0.25], [0, 0.48, 3.61]]}, {"site": "O1", "mean": -1.56, "tensor": [[-1.05, 0, 0], [0, -1.29, -0.29], [0, -0.42, -2.36]]}, {"site": "O2", "mean": -1.48, "tensor": [[-1.06, 0, 0], [0, -2.15, 0], [0, 0, -1.22]]}, {"site": "O3", "mean": -1.67, "tensor": [[-2.43, 0, 0.95], [0, -0.87, 0], [0.97, 0, -1.71]]}, {"site": "O4", "mean": -1.67, "tensor": [[-1.0, 0, 0], [0, -1.21, -0.77], [0, -0.84, -2.81]]}, {"site": "O5", "mean": -1.65, "tensor": [[-1.03, 0, 0], [0, -2.86, 0.55], [0, 0.6, -1.05]]}, {"site": "O6", "mean": -1.6, "tensor": [[-1.05, 0, 0], [0, -2.32, 0.71], [0, 0.65, -1.44]]}, {"site": "O7", "mean": -1.66, "tensor": [[-2.47, 0, 1.0], [0, -1.14, 0], [0.81, 0, -1.36]]}, {"site": "O8", "mean": -1.71, "tensor": [[-2.44, 0.7, -0.67], [0.77, -1.39, 0.49], [-0.68, 0.45, -1.28]]}]}, "measured": ["Measured on SiO2 (amorphous): electronic permittivity 2.25.", "Measured on SiO2 (phase not stated): electronic permittivity 2.3 (from n squared).", "Measured on SiO2 (quartz): refractive index 1.544 (at 589 nm, uniaxial crystal).", "Measured on SiO2 (quartz): refractive index 1.544 (at 589 nm, single tabulated index).", "Measured on SiO2 (amorphous, fused quartz): refractive index 1.46 (visible).", "Measured on SiO2 (quartz (amethyst), P3121): size of the birefringence 0.009 (single crystal).", "Measured on SiO2 (quartz, P3121): size of the birefringence 0.009 (amethyst quartz)."], "ground_state": {"method": "r²SCAN", "program": "dft", "energy_above_hull_meV_per_atom": 25, "magnetic_order": "none"}, "notes_on_the_results": {"notes": ["The structure's stability wasn't tested in HSE06. In r²SCAN a vibration at Γ is imaginary, at 101i cm⁻¹.", "The remaining notes are on the crystal's structure and ground state.", "The crystal lies 25 meV per atom above another structure of this formula, a measured one (COD 9005017) in space group P3_221."]}, "run_times": {"this_property": ["HSE06 single point (48 atoms, 9 k-points): 43 s on 16 vCPUs (Intel Xeon).", "HSE06 DFPT permittivity and Born charges with their ground state (48 atoms, 9 k-points, further k-points of its own for the field's response): 3.2 min on 32 vCPUs (Intel Xeon).", "Together these used 1.9 vCPU-hours."]}}